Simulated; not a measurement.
{"material": "A free film of cubic P-43m (the rhombohedral R3m phase before any strain) ZrO2 with (111) faces, 5 layers of cations thick, at -1.5% biaxial strain, bare", "series": ["A free film of cubic P-43m (the rhombohedral R3m phase before any strain) ZrO2 with (111) faces, 5 layers of cations thick, bare. What changes is the strain.", "A free film of ZrO2 with faces that come from the fluorite cube's {111}, 5 layers of cations thick, at -1.5% biaxial strain, bare. What changes is the phase and its face.", "A free film of a compound in the phase cubic P-43m (the rhombohedral R3m phase before any strain) with (111) faces, 5 layers of cations thick, at -1.5% biaxial strain, bare. What changes is the compound."], "method": "Plane-wave PAW DFT in VASP 6.6.1, with static nuclei and a 600 eV cutoff, on a neutral periodic film of Zr20O40 with 14 Å of vacuum and a dipole correction. It was cut from the crystal's r²SCAN+rVV10 structure (indexed on a cell of 5.104, 5.104 and 5.104 Å at 90.0°, 90.0° and 90.0°), with a face of 7.110 × 7.110 Å at 60.0°. Energies are on a 1×2 k-mesh that is shifted off Γ. Levels are on a 2×2 one with Γ, which can miss a band's edge, and so are HSE06's energies, as differences from r²SCAN+rVV10's. One-shot HSE06 is HSE06's energy and levels on r²SCAN+rVV10's orbitals, without self-consistency. There is no vibrational energy, substrate or electrode. The learned potential PET-MAD, with an electrostatic term of ours, relaxed 494 arrangements of a face on 1 cut between the layers of cations, with the inside held, and then 16 whole films. It also relaxed 2 starts made from the forms that like films take at another thickness or strain, in a smaller cell or in a like compound. With steps from PET-MAD, r²SCAN+rVV10 relaxed 3 structures, and this is the lowest that keeps the phase. The others ended -0.16 and -0.16 eV from it. No larger cell was searched, and no other phase unless this film or a like one fell into it. It was held to the symmetry that it was cut with. The other functionals' values are single points on that structure and on its crystal's. By our own marks, a film keeps its phase if at most a twentieth of its middle layers' bonds break, as few are new, and as vectors they lie within 0.11 Å of the crystal's on average. A bond that moves by over 1.2 Å counts as broken.", "known_errors": ["r²SCAN+rVV10's bare surface energies, as means over Wulff shapes, against 17 measured on oxides, nearly all by calorimetry on powders: 28% off on average (our mark is 25%), and 7 are too large in size; the changes between them are 79% off (mark 50%), and 37 of 49 go the right way. This missed our marks. The measurements disagree too: monoclinic ZrO2 has 3.45 J/m² by its heat of solution (Radha et al., 2009), and 1.93 by that of adsorbing water (Drazin and Castro, 2015).", "r²SCAN+rVV10's shifts of the outer atoms, against 18 from diffraction on TiO2, Al2O3, MgO and ZnO: 64% off on average (our mark is 40%), and 12 are too large in size; 16 of 18 have the right sign. This missed our marks.", "The crystals' ionisation energies in HSE06, one-shot or self-consistent, against 9 from photoemission on oxides and GaN: 7% off on average (our mark is 10%), and 3 are too large in size; the changes between them are 71% off (mark 50%), and 24 of 27 go the right way. This missed our marks.", "A search with twice the effort, from another seed, found a lower form, by over 0.02 J/m², in 0 of 40 bare films that keep their phase. The largest gain was 0.00 J/m², or 0% of their mean surface energy.", "The records give the forms so found, but a film with no such start may have missed as much.", "In PBEsol, Quantum ESPRESSO's energies for each area differ from VASP's by 1.1% on average, in 82 of our bare films.", "On average over the 319 of our bare ZrO2 films that had both, one-shot HSE06 differs from self-consistent HSE06 by 0.2% in the energy for each area, +0.05 eV (+0.6%) in the ionisation energy and +0.12 eV (+2.4%) in the gap."], "thickness_at_the_crystal's_density_nm": 1.5, "r²SCAN+rVV10_phase": "Of the 59 bonds that its middle has as cut, it has broken 0, and it has made 0 new. As vectors they lie 0.03 Å from the crystal's. The coordination there is 7.4. So it keeps its phase, but only while its symmetry is held. Without its symmetry, the lowest film that was found lies 0.16 eV a cell (8 meV per cation) lower in r²SCAN+rVV10, at the same lattice. Of the 59 bonds that that one's middle has as cut, it has broken 0, and it has made 1 new. As vectors they lie 0.19 Å from the crystal's. The coordination there is 7.0. So it has left its phase, as it was cut. Of the compound's crystals that we calculated, each turned and strained to fit, the nearest to its middle is tetragonal (P4₂/nmc), with the atoms a root-mean-square 0.04 Å off, and the next is cubic P-43m (the rhombohedral R3m phase before any strain), at 0.15 Å.", "energies": {"about": "The film's energy over that of its crystal under the same strain, for the area of its two faces, so it's their mean.", "surface_energy_J_per_m2": {"r²SCAN+rVV10": 1.272, "r²SCAN": 1.041, "PBEsol": 1.014, "LDA": 1.246, "one-shot HSE06": 0.96, "spread_as_percent_of_the_main_value": 25}, "the_compound's_usual_phase": "monoclinic (P2₁/c)", "the_film's_energy_over_that_phase's_crystal_meV_per_cation": {"r²SCAN+rVV10": 448.8, "r²SCAN": 412.6, "PBEsol": 384.4, "LDA": 401.4, "one-shot HSE06": 398.0}, "its_own_crystal's_part_of_that_meV_per_cation": {"r²SCAN+rVV10": 101.2, "r²SCAN": 128.2, "PBEsol": 107.3, "LDA": 60.9, "one-shot HSE06": 135.5}}, "r²SCAN+rVV10_stress": {"about": "The film's stress beyond its crystal's, as the mean of its two faces. It's positive where a face would shrink, and x is along the cell's first axis.", "surface_stress_N_per_m": {"xx": 5.38, "yy": 5.37, "xy": -0.01}, "the_crystal's_own_GPa": {"xx": -4.06, "yy": -4.07, "xy": -0.01}}, "r²SCAN+rVV10_polarisation": {"the_crystal's_bound_charge_by_formal_charges": "0.03 e on each face of the cell (1 μC/cm²), positive on the bottom"}, "levels_eV": {"the_top's_vacuum_over_the_bottom's": {"r²SCAN+rVV10": 0.07, "r²SCAN": 0.07, "PBEsol": 0.07, "LDA": 0.07}, "about_the_edges": "Against the vacuum beside each face. The film's own edges are its last filled and first empty levels, wherever in the film they lie. The crystal's edges are those of the bulk, placed by the mean potential at the middle layers' cations, so they leave out surface states and confinement.", "the_film's_own_edges": {"r²SCAN+rVV10": {"top": {"ionisation_energy": 7.25, "electron_affinity": 3.03}, "bottom": {"ionisation_energy": 7.18, "electron_affinity": 2.96}, "gap": 4.22}, "one-shot HSE06": {"top": {"ionisation_energy": 8.0, "electron_affinity": 2.53}, "bottom": {"ionisation_energy": 7.93, "electron_affinity": 2.46}, "gap": 5.47}}, "the_crystal's_edges": {"r²SCAN+rVV10": {"top": {"ionisation_energy": 7.76, "electron_affinity": 3.13}, "bottom": {"ionisation_energy": 7.68, "electron_affinity": 3.05}, "gap": 4.63}, "one-shot HSE06": {"top": {"ionisation_energy": 8.49, "electron_affinity": 2.63}, "bottom": {"ionisation_energy": 8.41, "electron_affinity": 2.55}, "gap": 5.86}}}, "r²SCAN+rVV10_structure": {"about": "Coordinations are Hoppe's effective ones, with their weighted bond lengths. An anion's charge is Bader's, with its hydrogens'. A face's anions are those down to 1.2 Å under its outer layer of cations.", "space_group_within_0.05_A": "P3m1", "its_cut_leaves_two_like_faces": false, "the_crystal": {"coordination": 7.3, "bond_A": 2.171, "bader_charge_e": 2.7, "anions": ["8 O on 4 cations at 2.21 Å, -1.35 e"]}, "layers_of_cations_from_the_top": {"coordination": [6.6, 7.4, 7.4, 7.5, 6.6], "bond_A": [2.177, 2.172, 2.175, 2.174, 2.178], "bader_charge_e": [2.68, 2.7, 2.7, 2.7, 2.68]}, "spacings_between_them_A": [2.95, 3.004, 3.001, 2.951], "their_changes_from_the_crystal's_percent": [-1.8, 0.0, -0.1, -1.8], "each_face's_anions_and_any_foreign_ones_inside": {"top": ["4 O on 3 cations at 2.21 Å, -1.34 e", "4 O on 4 cations at 2.19 Å, -1.35 e"], "bottom": ["4 O on 3 cations at 2.21 Å, -1.34 e", "4 O on 4 cations at 2.19 Å, -1.35 e"]}, "cell_A": [[7.11, 0.0, 0.0], [3.555, 6.157, 0.0], [0.0, 0.0, 27.7]], "fractional_positions": {"O": "0.0000 0.0000 0.7467; 0.4915 0.4915 0.7415; 0.4915 0.0170 0.7415; 0.0170 0.4915 0.7415; 0.6667 0.6667 0.6928; 0.1541 0.1541 0.6839; 0.1541 0.6919 0.6839; 0.6919 0.1541 0.6839; 0.3333 0.3333 0.6400; 0.8218 0.8218 0.6331; 0.8218 0.3563 0.6331; 0.3563 0.8218 0.6331; 0.0000 0.0000 0.5875; 0.4858 0.4858 0.5772; 0.4858 0.0285 0.5772; 0.0285 0.4858 0.5772; 0.6667 0.6667 0.5321; 0.1542 0.1542 0.5241; 0.1542 0.6917 0.5241; 0.6917 0.1542 0.5241; 0.3333 0.3333 0.4791; 0.8180 0.8180 0.4688; 0.8180 0.3640 0.4688; 0.3640 0.8180 0.4688; 0.0000 0.0000 0.4230; 0.4884 0.4884 0.4160; 0.4884 0.0231 0.4160; 0.0231 0.4884 0.4160; 0.6667 0.6667 0.3690; 0.1532 0.1532 0.3607; 0.1532 0.6936 0.3607; 0.6936 0.1532 0.3607; 0.3333 0.3333 0.3159; 0.8225 0.8225 0.3098; 0.8225 0.3551 0.3098; 0.3551 0.8225 0.3098; 0.0000 0.0000 0.2584; 0.4891 0.4891 0.2533; 0.4891 0.0218 0.2533; 0.0218 0.4891 0.2533", "Zr": "0.3333 0.3333 0.7154; 0.3298 0.8351 0.7130; 0.8351 0.3298 0.7130; 0.8351 0.8351 0.7130; 0.6655 0.1673 0.6072; 0.1673 0.6655 0.6072; 0.1673 0.1673 0.6072; 0.6667 0.6667 0.6070; 0.9998 0.5001 0.4991; 0.5001 0.9998 0.4991; 0.5001 0.5001 0.4991; 0.0000 0.0000 0.4975; 0.3335 0.8333 0.3905; 0.8333 0.3335 0.3905; 0.8333 0.8333 0.3905; 0.3333 0.3333 0.3899; 0.6667 0.6667 0.2847; 0.6631 0.1685 0.2835; 0.1685 0.6631 0.2835; 0.1685 0.1685 0.2835"}}, "run_times": ["a crystal's r²SCAN+rVV10 relaxation in VASP, with steps from PET-MAD, 3 runs (12 atoms): 330 to 1,014 s each on 8 vCPUs (AMD EPYC, Intel Xeon).", "a search of the faces with the learned potential PET-MAD, 2 runs (60 atoms): 394 to 632 s each on 16 vCPUs (AMD EPYC).", "a film's r²SCAN+rVV10 relaxation in VASP, with steps from PET-MAD, 4 runs (60 atoms): 1,294 to 2,120 s each on 16 vCPUs (AMD EPYC).", "relaxations with the learned potential PET-MAD (60 atoms): 78 s on 8 vCPUs (AMD EPYC).", "a film's single points in VASP, in r²SCAN+rVV10, r²SCAN, PBEsol and the LDA, with Bader's charges by critic2 (60 atoms): 1,145 s on 16 vCPUs (AMD EPYC).", "a film's one-shot HSE06 single point in VASP, after one in r²SCAN+rVV10 (60 atoms): 1,532 s on 16 vCPUs (Intel Xeon).", "a crystal's single points in VASP, in r²SCAN+rVV10, r²SCAN, PBEsol and the LDA, with Bader's charges by critic2, 2 runs (12 atoms): 207 to 399 s each on 8 vCPUs (AMD EPYC).", "a crystal's one-shot HSE06 single point in VASP, after one in r²SCAN+rVV10, 4 runs (12 atoms): 183 to 274 s each on 8 vCPUs (AMD EPYC, Intel Xeon).", "a crystal's single points in VASP, in r²SCAN+rVV10, r²SCAN, PBEsol and the LDA, with Bader's charges by critic2, 2 runs (12 atoms): 179 to 196 s each on 16 vCPUs (AMD EPYC).", "a crystal's r²SCAN+rVV10 relaxation in VASP, with steps from PET-MAD, 10 runs (12 to 24 atoms): 274 to 1,537 s each on 16 vCPUs (AMD EPYC, Intel Xeon)."]}